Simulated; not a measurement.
{"material": "amorphous Zn₇₀Sn₂₁W₉ oxide", "family": "amorphous oxide semiconductors", "design": {"base": "Zn", "second": "W", "second_percent": 9, "third": "Sn", "third_percent": 21, "fourth": null, "fourth_percent": 0}, "nominal_atomic_percent": {"O": 58.16, "Sn": 8.79, "W": 3.77, "Zn": 29.29}, "method": "The learned potential PET-MAD-S 1.6 cooled 6 melts of about 102 atoms (starting temperature 3200 to 3400 K) at 70 to 76 K/ps, with its pressure corrected to DFT's, to 45% of their starting temperature, and then to 300 K in a few ps. r²SCAN+rVV10 then relaxed each glass's atoms and volume at 0 K. Springs kept the hot anions from pairing. So fast a quench leaves more disorder than a real glass has, and the composition may really crystallise or unmix. VASP then calculated the cells in r²SCAN+rVV10 at one k-point, without spin. A cell counts as relaxed if no force is over 0.15 eV/Å. A learned potential proposes how the ions follow a strain or a field, and directions in which it slides are pinned. That can leave one cell's modulus a fifth too high. The moduli are Voigt's averages, an upper bound. Neighbours are counted within 1.32 times the cation's usual distance to its three nearest anions, and their means are over the cations. The mean bond length averages each kind of bond's median. The formation energy is from the elements' crystals and molecules, whose runs had their own cutoff and k-meshes, with no correction. The electrons' responses are plain r²SCAN's. ε∞ is from our DFT code, by perturbation theory on a 3×3×3 mesh, with the cells as VASP had relaxed them. The ions' part of κ is VASP's, with Born charges from a finite field at one k-point. The spectrum is VASP's, of independent electrons on a 3×3×3 mesh, with the empty bands raised by HSE06's shift. Tauc's line is fitted where α is 30,000 to 200,000 per cm, and no gap is given where it ends well below the cells' lowest transitions. The index is at 633 nm, from our DFT code's ε∞, with that spectrum's dispersion.", "check_against_measurements": {"summary": "Against measurements on dense films and bulk glasses of oxides and oxynitrides, this method's mean error, and its root-mean-square error in a change, were: density 1% low and 5% (45 cases); Young's modulus 18% low and 21% (29 cases); index 1% high and 3% (34 cases); dielectric constant κ 3% low and 37% (76 cases); Tauc gap 13% low and 23% (31 cases, and 1 with no value). Over amorphous materials of all sorts, they were 1% high and 2% for 50 bond lengths, and 1% high and 13% for 53 coordination numbers. No formation energy or thermal conductivity was compared. Those cases had ε∞ from VASP's finite field at one k-point, so the index and κ with our DFT code's ε∞ haven't been compared with measurements.", "properties": {"density": {"bar": "met", "least_change_taken_as_resolved": "12%"}, "Young's modulus": {"bar": "missed, with an error in a change of 21% (23% among films), against a bar of 11% and 64% for predicting no change", "least_change_taken_as_resolved": "26%"}, "refractive index": {"bar": "missed, with an error in a change of 4.1% among films, against a bar of 3.5% and 19% for predicting no change", "least_change_taken_as_resolved": "7%"}, "dielectric constant κ": {"bar": "missed, with an error in a change of 37% (45% among films), against a bar of 15% and 90% for predicting no change", "least_change_taken_as_resolved": "57%"}, "mean bond length": {"bar": "missed, with an error in a change of 2.7% among films, against a bar of 2% and 22% for predicting no change", "least_change_taken_as_resolved": "4%"}, "mean coordination number": {"bar": "missed, with an error in a change of 13% (15% among films), against a bar of 10% and 69% for predicting no change", "least_change_taken_as_resolved": "17%"}}}, "density_g_per_cm3": {"mean": 6.16, "standard_error": 0.021, "cells": 6}, "youngs_modulus_gpa": {"mean": 91.774, "standard_error": 2.347, "cells": 6}, "refractive_index": {"mean": 2.112, "standard_error": 0.013, "cells": 4}, "static_dielectric_constant": {"mean": 15.275, "standard_error": 0.579, "cells": 4}, "mean_coordination": {"mean": 4.711, "standard_error": 0.022, "cells": 6}, "mean_bond_length_angstrom": {"mean": 1.999, "standard_error": 0.002, "cells": 6}, "formation_energy_ev_per_atom": {"mean": -1.713, "standard_error": 0.006, "cells": 6}, "reuss_lower_bound_on_youngs_modulus_gpa": 82.962, "neighbours": {"O": {"Sn": {"number": 0.843, "median_distance_angstrom": 2.054}, "W": {"number": 0.346, "median_distance_angstrom": 1.87}, "Zn": {"number": 2.199, "median_distance_angstrom": 1.998}}, "Sn": {"O": {"number": 5.556, "median_distance_angstrom": 2.054}}, "W": {"O": {"number": 5.348, "median_distance_angstrom": 1.87}}, "Zn": {"O": {"number": 4.374, "median_distance_angstrom": 1.998}}}, "notes_on_the_results": {"remarks": ["HSE06's highest filled and lowest empty levels at Γ, which may be a defect's, lie 2.89, 2.68, 2.80, 2.66 eV apart in the cells. It puts the six levels on each side of the gap 1.19 eV further apart, on average, than r²SCAN does.", "No Tauc gap is given, since the fitted line ends below the cells' lowest transitions.", "The cells' own indices are 2.078, 2.137, 2.108, 2.124, and those cells' mean density is 6.172 g/cm³."]}, "run_times": ["r²SCAN response to a field in our DFT code, 4 runs (97 to 103 atoms): 32 to 37 s each on one H100."]}